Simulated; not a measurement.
{"formula": "Cs2TaF7", "space_group": "C2/c", "property": "relaxed structure and formation energy", "method": {"name": "r²SCAN", "program": "dft", "known_error": "On oxides and halides in our tests, it missed measured formation enthalpies by 0.07 eV per atom and volumes by 1% on average. Its competing phases and elements may have used any of our builds. Put on one zero, their energies agreed within 0.13 meV per atom in nine of ten, but about one magnetic run in fifty ended in another state."}, "notes": ["The values with spin–orbit coupling rest on a further run, with no atom moved. All the others leave it out.", "The hull is built from a list of measured and predicted phases of these elements, in the same method. Most of those were relaxed by a learned potential and then loosely by DFT, which in a few left the potential's cell as it was.", "In our tests the cohesive energies of 22 transition metals missed by 0.4 eV per atom on average, and a compound carries its elements' errors in proportion.", "A label such as F1 counts that element's sites, in the structure's order.", "The formation energy is relative to bcc Cs, bcc Ta and F₂ molecules.", "The gap of a halide in r²SCAN is typically 25 to 35% too narrow, by our tests."], "caution": "Some of these results are doubtful; see the notes after them.", "values": {"formation_energy_eV_per_atom": -3.447, "energy_above_hull_meV_per_atom": 27, "cohesive_energy_eV_per_atom": 4.99, "band_gap_eV": 6.17, "gap_is_direct": true, "least_direct_gap_eV": 6.17, "density_g_per_cm3": 5.12, "volume_Å3_per_atom": 18.81, "magnetic_order": "none", "formation_energy_with_spin_orbit_eV_per_atom": -3.445, "band_gap_with_spin_orbit_eV": 6.11, "least_direct_gap_with_spin_orbit_eV": 6.11, "dimensions_of_bonding": 3, "is_polar": false, "nearest_neighbours_Å": {"Ta–F": 1.95, "Cs–F": 2.92}, "neighbours": {"Cs": "10 F at 2.92 to 3.67 Å [2 more F at 3.91 to 3.95 Å]", "Ta": "7 F (4 at 1.95, 2 at 1.97 and 1 at 2.02 Å)", "F1": "1 Ta at 2.02 Å and 4 Cs (2 at 2.92 and 2 at 3.66 Å)", "F2": "1 Ta at 1.95 Å and 2 Cs at 2.97 and 3.10 Å", "F3": "1 Ta at 1.97 Å and 3 Cs (1 at 3.00, 1 at 3.18 and 1 at 3.67 Å)", "F4": "1 Ta at 1.95 Å and 3 Cs (1 at 3.04, 1 at 3.12 and 1 at 3.34 Å)"}, "lowest_mixture_of_other_formulas": [{"formula": "Cs3TaF8", "space_group": "P6_3mc", "share_of_atoms": 0.6, "formation_energy_eV_per_atom": -3.385, "structure_is_by_analogy": true}, {"formula": "CsTaF6", "space_group": "R-3", "share_of_atoms": 0.4, "formation_energy_eV_per_atom": -3.537, "structure_is_by_analogy": true}], "energy_above_that_mixture_meV_per_atom": -1}, "structure": {"cell": {"a": 15.073, "b": 6.995, "c": 9.559, "beta": 131.72}, "sites": [["Cs", "8f", 0.1713, 0.0267, 0.2422], ["Ta", "4e", 0, 0.5568, 0.25], ["F", "4e", 0, 0.8455, 0.25], ["F", "8f", 0.0709, 0.3737, 1.0029], ["F", "8f", 0.0981, 0.3308, 0.3974], ["F", "8f", 0.1491, 0.3881, 0.81]], "relaxed_in": "r²SCAN", "before_relaxation": {"source": "a calculated one from the Alexandria database", "space_group": "C2/c", "cell": {"a": 15.018, "b": 7.285, "c": 10.548, "beta": 131.07}, "sites": [["Cs", "8f", 0.177, 0.0666, 0.2636], ["Ta", "4e", 0, 0.5943, 0.25], ["F", "4e", 0, 0.8718, 0.25], ["F", "8f", 0.0895, 0.3445, 0.989], ["F", "8f", 0.1023, 0.3745, 0.3733], ["F", "8f", 0.135, 0.3554, 0.7637]]}}, "notes_on_the_results": {"notes": ["DFT reaches this structure both by itself and after a learned potential has taken the relaxation's first steps. No distortion of lower symmetry was looked for, except any that an order of spins or orbitals brings, so the crystal may be unstable against one.", "The crystal's relaxation moved far from the starting structure.", "The crystal lies 27 meV per atom above another structure of this formula, one built by analogy with a form of K₂TaF₇, in space group Pnma. That structure has a formation energy of −3.475 eV per atom and 20.4 Å³ per atom, and is listed with 40 atoms in its primitive cell. On its own mesh of k-points, that structure's gap is 6.4 eV in r²SCAN.", "No moments survive from a start with parallel spins.", "The band gap is direct, at a point near k = (0.05, 0.49, 0.01). Here k is in the reciprocal axes of the conventional cell."]}, "run_times": {"relaxation_and_ground_state": ["The learned potential PET-MAD, first guess at the structure, which DFT may not use (20 atoms): 16 s on 4 vCPUs (Intel Xeon).", "r²SCAN single point, 3 runs (20 atoms): from 7 s (18 k-points) to 41 s (30 k-points, spin-polarised) on 4 vCPUs, summing to 88 s.", "r²SCAN single point (20 atoms, 120 k-points): 15 s on 16 vCPUs (Intel Xeon).", "r²SCAN relaxation, 3 runs (20 atoms): from 5 s (18 k-points, 2 steps) to 10 s (18 k-points, 9 steps) on 16 vCPUs (AMD EPYC), summing to 23 s.", "r²SCAN single point with band energies, 2 runs (20 atoms, 30 k-points): 6 s (bands at 31 k-points) and 11 s (bands at 63 k-points) on 16 vCPUs (AMD EPYC).", "r²SCAN single point with band energies (20 atoms, 30 k-points, bands at 15 k-points): 13 s on 4 vCPUs (AMD EPYC).", "r²SCAN+SOC single point with band energies (20 atoms, 18 k-points, bands at 13 k-points): 10 s on 16 vCPUs (AMD EPYC).", "Together these used 25 vCPU-minutes."]}}